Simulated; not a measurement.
{"formula": "Li2CoI4", "space_group": "I-42m", "property": "magnetic ground state among collinear orders", "method": {"name": "r²SCAN+U+rVV10 (U = 2.3 eV on Co)", "program": "dft", "known_error": "On oxides and halides with a U in our tests, it told rightly whether a magnet has a net moment or is an antiferromagnet in 158 of 184, missed measured ordered moments by 0.3 μB on average, and gave an order to 10 of 11 that really have none. Its competing phases and elements may have used any of our builds. Put on one zero, their energies agreed within 0.13 meV per atom in nine of ten, but about one magnetic run in fifty ended in another state."}, "notes": ["The moments are spins alone, and a site's is that within a sphere whose radius is about 0.4 of its atom's shortest bond.", "The values with spin–orbit coupling rest on a further run, with no atom moved and the spins started along c. All the others leave it out.", "In our tests on five chlorides and bromides, the gap in r²SCAN with a U was up to 1.5 eV too narrow.", "With spin–orbit coupling a gap in r²SCAN+U+rVV10 is usually too narrow, so it needn't be nearer the real one than the gap without."], "caution": "Some of these results are doubtful; see the notes after them.", "values": {"magnetic_order": "antiferromagnetic", "kind_of_order_is_decided_in_this_method": true, "net_moment_μB_per_formula_unit": 0.0, "site_moments_μB": {"Co": [2.61, -2.61], "I": [0.03, -0.03]}, "with_spin_orbit": {"sizes_of_spin_moments_μB": {"Co": 2.6}}, "without_it_on_the_same_k_points": {"sizes_of_spin_moments_μB": {"Co": 2.61}}, "list_of_orders": [{"order": "the ground state's order (spins opposed in half of the Co–Co pairs at 6.32 Å and half at 7.48 Å)", "energy_meV_per_magnetic_atom": -0.7}, {"order": "spins opposed in none of the Co–Co pairs at 6.32 Å and all at 7.48 Å", "energy_meV_per_magnetic_atom": -0.1}, {"order": "spins opposed in all of the Co–Co pairs at 6.32 Å and half at 7.48 Å", "energy_meV_per_magnetic_atom": 0.0}, {"order": "parallel spins", "energy_meV_per_magnetic_atom": 0}]}, "structure": {"cell": {"a": 6.324, "c": 11.989}, "sites": [["Li", "4d", 0, 0.5, 0.25], ["Co", "2a", 0, 0, 0], ["I", "8i", 0.2466, 0.2466, 0.1179]], "relaxed_in": "r²SCAN+U+rVV10 (U = 2.3 eV on Co)", "starting_structure": "a calculated one, made by putting other elements into a structure from the Materials Project or the Crystallography Open Database and relaxing it with the learned potential PET-OMat"}, "ground_state": {"method": "r²SCAN+U+rVV10", "program": "dft", "energy_above_hull_meV_per_atom": 12}, "notes_on_the_results": {"notes": ["By their coarse meshes of k-points, the list's energies can be several meV off.", "The lowest orders that were compared lie within 1 meV per magnetic atom of each other, so in this method the crystal would order only below about 10 K, if at all, unless other pairs of spins couple more strongly.", "Spins are opposed in half of the Co–Co pairs at 6.32 Å and in half at 7.48 Å. The spins form alternating (101) layers, 5.6 Å apart. With its spins parallel, the net moment is 3.00 μB per formula unit, which counts the spin outside the spheres too.", "This is the lowest state found from five collinear starts. The list's distances and energies, per Co, are from rougher runs with fewer k-points, on the structure relaxed from parallel spins. With the full k-points, and relaxed only where that promised a gain, this state lies 0.7 meV per Co below parallel spins. Relaxing this order promised next to no gain, so its structure is the one to which the parallel start relaxed. The list leaves out the state without moments, which lies at +3309.", "The electrons with a U may settle in several states, and this is the lowest that a search found in this cell."]}}